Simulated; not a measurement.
{"title": "The binding of Al–P pairs in Mo", "host": {"structure": "body-centred cubic", "space_group": "Im-3m (229)", "sites_in_the_supercell": 108, "its_shortest_side_Å": 13.4}, "method": "Plane-wave PAW DFT in VASP 6.6.1, at 0 K and with no zero-point energy, in one periodic supercell of the ideal crystal. The learned potential PET-MAD proposed starts, and r²SCAN relaxed them. PBEsol and RPBE are single points on those structures, scaled to each one's own volume, and might themselves prefer others. All three share r²SCAN's corrections for a denser k-mesh and for elastic images. Relaxations were at a fixed lattice, at 420 eV on a 2×2×2 Γ-centred mesh. The pairs' began shaken, and any symmetry that they nearly ended with was then made exact. The guests' values are from final single points at 500 eV, on a 3×3×3 Γ-centred mesh, with Gaussian smearing of 0.2 eV extrapolated to none. The denser mesh is 5×5×5 Γ-centred, with r²SCAN's density held, so VASP warns of its stress and forces, which aren't used. The potential relaxed 16 placings of the pair, and r²SCAN 4 of those: the nearest few, and the potential's lowest. So a lower form, or a bound one further apart, can have been missed. Sites are compared without the correction for images, with a replaced atom going to the bulk. No run with a guest had spin.", "definitions": "A binding energy is the total energy of the two lone guests' cells, less that of the pair's cell and the perfect one, so it's positive where they attract. It's corrected for each cell's elastic energy with its periodic images, by point dipoles in an anisotropic continuum, from r²SCAN's stresses and stiffness in all three methods. Each guest is on the site that r²SCAN found lowest for it alone, of those listed as tried, and may shift in a pair. Only the lowest place of each sort is given, and another, such as a second kind of void, can lie within 0.03 eV. The host lacks only the atoms that the guests replace. No further vacancy, antisite or third guest takes part, and nothing precipitates, though any of those may lie far lower. Spins are collinear, with no spin–orbit coupling. A relaxation volume is that by which the free crystal would swell, and a moment is that in the atom's own sphere. A guest's neighbours are the host's atoms up to 0.35 Å beyond its nearest. A lone guest's offset of under 0.1 Å from its site may only be left from a shaken start.", "lab_check": "Pairs of two substitutional guests narrowly missed one of our marks against measurements. For five first-neighbour pairs of In in Cu and Ag, measured by perturbed angular correlation (tabulated by Baumvol et al., Phys. Rev. B 22, 5115), r²SCAN's mean error is 0.032 eV, or 29% of their mean binding, where the mark was 30%. But its mean error in their differences is 78% of the mean difference, where the mark was 70%. The sign is right in those five, and in five of six others of In in Ag (measured by Sternik and Królas). The sixth, In–Mn, attracts in the lab, while r²SCAN finds next to no binding. No other host, and no non-metal guest, was checked.", "known_errors": "The cell's size is probably the largest error. Going from 108 to 256 atoms moved r²SCAN's binding energy of the closest pair by 0.004 eV (2%) for Al–Al in Cu and 0.005 (10%) for Cu–Cu in Al, but by 0.08 (48%) for Ti–O in Al, whose greatest fell by 0.06 (60%). So one of under about 0.1 eV may be the cell's, even where the methods agree. Relaxing at the coarser settings can leave 0.02 eV, which is 20% of a weak binding of 0.1 eV. In five cases, denser meshes moved r²SCAN's by up to 0.024 eV (at most 14% of a case's largest), and the other two methods', with the shared correction, by up to 0.04 (at most 42%). In two, a higher cutoff with harder datasets moved them by up to 0.008 eV (5%). Those tests moved a lone guest's relaxation volume by up to 1.3 Å³ (20%). A harder search with the same potential, from another seed, found no lower pair in 6 of 6 cases. All these tests were in Al or Cu, but for one of the self-consistent mesh in Mo. Halving the smearing moves a binding energy by 0.005 eV on average (5% of a weak one), and by up to 0.025. No second code has repeated these values.", "host's_volume_per_atom_Å³": {"r²SCAN": 15.7, "PBEsol": 15.36, "RPBE": 16.04}, "lone_guests_in_r²SCAN": {"Al": {"site": "in place of Mo", "neighbours_Å": "8 Mo at 2.76", "off_its_site_Å": 0.0, "Bader_charge": 1.05, "relaxation_volume_Å³": -1.1, "principal_elastic_dipoles_eV": [-1.8, -1.8, -1.8]}, "P": {"site": "in place of Mo", "other_sites_tried_eV_above_it": {"between the sites": 3.84}, "neighbours_Å": "8 Mo at 2.72", "off_its_site_Å": 0.0, "Bader_charge": -1.01, "relaxation_volume_Å³": -3.9, "principal_elastic_dipoles_eV": [-6.7, -6.7, -6.7]}}, "pairs": [{"distance_Å": 2.9, "binding_energy_eV": {"r²SCAN": -0.423, "PBEsol": -0.398, "RPBE": -0.376}, "of_which_the_corrections_eV": {"for_images": 0.002, "to_the_densest_mesh": -0.076}, "r²SCAN": {"their_sites'_distance_Å": 2.73, "shared_neighbours": 0, "change_in_relaxation_volume_Å³": 0.8, "host's_largest_move_Å": 0.06, "Al": {"neighbours_Å": "4 Mo at 2.75, 3 Mo at 2.76", "off_its_site_Å": 0.02, "Bader_charge": 1.04}, "P": {"neighbours_Å": "1 Mo at 2.59, 3 Mo at 2.68, 3 Mo at 2.74", "off_its_site_Å": 0.15, "Bader_charge": -1.04}}}, {"distance_Å": 3.23, "binding_energy_eV": {"r²SCAN": -0.162, "PBEsol": -0.127, "RPBE": -0.134}, "of_which_the_corrections_eV": {"for_images": 0.002, "to_the_densest_mesh": -0.066}, "r²SCAN": {"their_sites'_distance_Å": 3.15, "shared_neighbours": 4, "change_in_relaxation_volume_Å³": 0.2, "host's_largest_move_Å": 0.05, "Al": {"neighbours_Å": "4 Mo at 2.74, 4 Mo at 2.79, 1 Mo at 3.06", "off_its_site_Å": 0.06, "Bader_charge": 1.04}, "P": {"neighbours_Å": "4 Mo at 2.72, 4 Mo at 2.73", "off_its_site_Å": 0.02, "Bader_charge": -1.02}}}, {"distance_Å": 4.47, "binding_energy_eV": {"r²SCAN": 0.002, "PBEsol": 0.0, "RPBE": -0.006}, "of_which_the_corrections_eV": {"for_images": 0.003, "to_the_densest_mesh": -0.059}, "r²SCAN": {"their_sites'_distance_Å": 4.46, "shared_neighbours": 2, "change_in_relaxation_volume_Å³": -0.1, "host's_largest_move_Å": 0.05, "Al": {"neighbours_Å": "6 Mo at 2.76, 2 Mo at 2.77", "off_its_site_Å": 0.0, "Bader_charge": 1.05}, "P": {"neighbours_Å": "8 Mo at 2.72", "off_its_site_Å": 0.01, "Bader_charge": -1.01}}}, {"distance_Å": 5.22, "binding_energy_eV": {"r²SCAN": 0.027, "PBEsol": 0.031, "RPBE": 0.023}, "of_which_the_corrections_eV": {"for_images": 0.003, "to_the_densest_mesh": -0.059}, "r²SCAN": {"their_sites'_distance_Å": 5.23, "shared_neighbours": 0, "change_in_relaxation_volume_Å³": 0.0, "host's_largest_move_Å": 0.04, "Al": {"neighbours_Å": "7 Mo at 2.76, 1 Mo at 2.77", "off_its_site_Å": 0.01, "Bader_charge": 1.05}, "P": {"neighbours_Å": "3 Mo at 2.71, 3 Mo at 2.73, 2 Mo at 2.74", "off_its_site_Å": 0.02, "Bader_charge": -1.01}}}], "greatest_binding_energy_of_these_eV": {"r²SCAN": 0.027, "PBEsol": 0.031, "RPBE": 0.023}, "the_methods'_agreement": {"the_closest_form": "repels in r²SCAN, PBEsol and RPBE", "each_method's_lowest_form": "attracts in r²SCAN, PBEsol and RPBE", "methods_that_prefer_another_form_than_r²SCAN's_by_over_0.02_eV": "none"}, "pairing_constant": {"about": "The number of pairs over the product of the lone guests' numbers, all three counted per host atom, in a dilute solution at equilibrium. It's summed over the listed forms that bind, each by its number of orientations, and has no vibrational or magnetic entropy, so it's good only to an order of magnitude at best. It's less sure where a lone guest rattles on its site, as F does in Cu, whose 24 orientations could as well count as one. The guests may not move fast enough to reach it.", "log10_at_100_°C": {"r²SCAN": 1.8, "PBEsol": 1.8, "RPBE": 1.7}, "log10_at_400_°C": {"r²SCAN": 1.7, "PBEsol": 1.6, "RPBE": 1.6}}, "atoms_near_r²SCAN's_lowest_pair_Å": "Al 0.00 0.00 0.00; P 1.59 1.59 4.72; Mo 0.01 3.16 3.16; Mo 3.16 0.01 3.16; Mo 3.16 3.16 3.16; Mo 0.01 3.16 6.31; Mo 3.16 0.01 6.31; Mo 0.01 0.01 6.30; Mo 0.01 0.01 3.13; Mo 3.16 3.16 6.31; Mo -1.59 -1.59 1.60; Mo -1.59 1.60 1.60; Mo 1.60 -1.59 1.60; Mo 1.60 1.60 -1.58; Mo 1.59 1.59 1.60; Mo 1.60 -1.59 -1.60; Mo -1.59 1.60 -1.60; Mo -1.60 -1.60 -1.59; Mo 0.01 -3.11 0.00; Mo -3.11 0.01 0.00; Mo 0.00 0.00 -3.11; Mo 3.12 0.00 0.00; Mo 0.00 3.12 0.00; Mo 1.58 4.72 4.73; Mo 4.72 1.58 4.73; Mo -1.56 1.58 4.73; Mo 1.58 -1.56 4.73; Mo 1.58 1.58 7.87", "doubts": ["Some of these results are doubtful; see the notes after them."], "notes_on_the_results": {"doubts": ["At 4.47 and 5.22 Å, the correction to the densest mesh is over half the size of r²SCAN's binding energy, and a denser one could change it again. The methods share that correction, so their agreement doesn't test it."]}, "run_times": ["a reference's energy against its size, by r²SCAN in VASP (1 atoms): 62 s on 32 vCPUs (AMD EPYC).", "a reference's energy against its size, by PBEsol in VASP (1 atoms): 46 s on 32 vCPUs (AMD EPYC).", "a reference's energy against its size, by RPBE in VASP (1 atoms): 48 s on 32 vCPUs (AMD EPYC).", "a relaxation by r²SCAN at the quick settings, in VASP, 9 runs (108 to 109 atoms): 2,053 to 8,932 s each on 32 vCPUs (AMD EPYC, Intel Xeon).", "the strained host, for its stiffness, by r²SCAN in VASP, 6 runs (1 atoms): 311 to 1,766 s each on 32 vCPUs (AMD EPYC).", "tests of the perfect cell for a distortion and a moment, by r²SCAN in VASP (108 atoms): 12,443 s on 32 vCPUs (AMD EPYC).", "a single point by r²SCAN at the final settings, and on a denser mesh with its density held, in VASP, 8 runs (108 to 109 atoms): 3,235 to 13,553 s each on 32 vCPUs (AMD EPYC, Intel Xeon).", "a search with the learned potential PET-MAD, 5 runs: 38 to 107 s each on 8 vCPUs (AMD EPYC).", "a single point by PBEsol at the final settings, in VASP, 7 runs (108 atoms): 824 to 2,228 s each on 32 vCPUs (AMD EPYC, Intel Xeon).", "a single point by RPBE at the final settings, in VASP, 7 runs (108 atoms): 578 to 3,427 s each on 32 vCPUs (AMD EPYC, Intel Xeon)."]}